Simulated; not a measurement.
{"formula": "ZnIn2S4", "space_group": "Fd-3m", "property": "band gap's change with temperature", "method": {"name": "the non-adiabatic theory of Allen, Heine and Cardona, with r²SCAN's electrons and harmonic phonons from displaced atoms in a supercell, and a learned potential's thermal expansion", "program": "VASP 6.6.1, with our DFT code for the Born charges, the electronic permittivity and the expansion's effect on the gap; UPET 0.3.1 for the learned potentials; phonopy 4.13.0 to test the phonons; and our own scripts for the force constants, the longest polar waves, Fröhlich's estimate and the expansion", "known_error": "In our tests on tetrahedral group IV, III–V and II–VI semiconductors, 12 slopes near 300 K were typically 12% off measurement, mostly too gentle, and 15 zero-point shifts 40% off (most against the values in Miglio et al., arXiv:2011.12765), mostly too large in size, but other crystals may err far more: in LiH the method missed nearly all of the gap's measured fall from 0 to 300 K."}, "notes": ["Each shift, and each change of the cell, is from the static crystal, whose atoms are at rest. A band edge's shift is positive upward in energy. The edges' wave vectors are the ground state's, and a real or warm crystal may order its valleys otherwise. Excitons, spin–orbit coupling and the phonons' anharmonicity are left out.", "The thermal expansion is by the quasi-harmonic approximation to first order, in the learned potential PET-OMAD, on a structure that the potential relaxed and DFT didn't. Its strains are put on the cell that is given, and DFT gives their effect on the gap.", "Such potentials' expansions are typically 10 to 20% off measurement, and sometimes far more.", "The phonons were calculated in one supercell, of 56 atoms and with one wave vector for its electrons, and interpolated to a mesh of 10×10×10, with a correction for longer polar waves.", "A broadening of the levels by 20 meV leaves the polar phonons' part of the slope unsure by about 20%, and usually too steep.", "Fröhlich's binding, αħω, is what the field of the polar phonons alone would give a carrier at its band edge, and is only for comparison. Its mass is the square of the mean of √m over directions and over the edge's bands, a polar phonon's energy from the edge.", "A band edge's k is in the reciprocal vectors of the cell that is given.", "The gap at 300 K is the ground state's gap plus the shift, so it has that gap's error.", "The remaining notes are on the crystal's structure and ground state.", "The gap in r²SCAN is typically 20 to 30% too narrow, by our tests."], "caution": "Some of these results are doubtful; see the notes after them.", "values": {"slope_at_300_K_meV_per_K": -0.64, "zero_point_shift_meV": -167, "shift_at_300_K_meV": -294, "change_from_0_to_300_K_meV": -127, "band_gap_at_300_K_in_r²SCAN_eV": 1.58, "by_vibrations_at_a_fixed_lattice": {"slope_at_300_K_meV_per_K": -0.45, "zero_point_shift_meV": -133, "shift_at_300_K_meV": -222}, "by_thermal_expansion": {"slope_at_300_K_meV_per_K": -0.19, "zero_point_shift_meV": -35, "shift_at_300_K_meV": -72}, "valence_edge_at_a_fixed_lattice": {"at": "a point near k = (0.58, 0.58, 0)", "slope_at_300_K_meV_per_K": 0.3, "zero_point_shift_meV": 89, "shift_at_300_K_meV": 148}, "conduction_edge_at_a_fixed_lattice": {"at": "Γ", "slope_at_300_K_meV_per_K": -0.15, "zero_point_shift_meV": -44, "shift_at_300_K_meV": -74}, "frohlich_coupling": {"hole": 1.8, "electron": 0.56}, "frohlich_binding_meV": {"hole": 69, "electron": 22}, "frohlich_mass_m_e": {"hole": 1.5, "electron": 0.15}, "mean_electronic_permittivity": 6.5, "mean_static_permittivity": 13.1, "mean_polar_phonon_meV": 39, "mean_phonon_meV": 24, "rms_displacement_along_one_axis_pm": {"S": {"0 K": 5.0, "300 K": 9.0}, "Zn": {"0 K": 4.8, "300 K": 10.5}, "In": {"0 K": 4.1, "300 K": 10.2}}, "volume_change_in_a_learned_potential_percent": {"0 K": 0.56, "300 K": 1.16}}, "measured": ["Measured: band gap 2.4 eV (spinel, 80 K, photoluminescence and resonant Raman).", "Measured: band gap 2.0 eV (powder, UV-vis absorption edge).", "Measured on ZnIn2S4 (phase not stated): electronic permittivity 6 (in the basal plane, 300 K, uniaxial (non-spinel) modification, infrared).", "Measured on ZnIn2S4 (layered): electronic permittivity 6 (in the basal plane, 300 K, infrared)."], "structure": {"origin_choice": 2, "cell": {"a": 10.641}, "sites": [["Zn", "8a", 0.125, 0.125, 0.125], ["In", "16d", 0.5, 0.5, 0.5], ["S", "32e", 0.254, 0.254, 0.254]], "relaxed_in": "r²SCAN", "starting_structure": "a calculated one from the Materials Project"}, "ground_state": {"method": "r²SCAN", "program": "our DFT code", "energy_above_hull_meV_per_atom": 0, "band_gap_eV": 1.87, "magnetic_order": "none"}, "notes_on_the_results": {"notes": ["A second learned potential, PET-MAD, gives its own expansion, likewise of a structure that it relaxed, which moves the gap by −32 meV at 0 K and −65 meV at 300 K, with a slope of −0.176 meV/K.", "Halving that mesh moves the shifts at 0 and 300 K by 28 and 17 meV, and the slope by 0.07 meV/K.", "The valence edge's shift was taken 0.12 Å⁻¹ from it, at the nearest point that the sums' meshes hold, which makes it less sure.", "In VASP's runs for the vibrations, the gap between the wave vectors of the ground state's edges is 1.87 eV before any shift."]}, "run_times": {"this_property": ["Our DFT code, r²SCAN single point, 8 runs (14 atoms): from 6 s (4×4×4 k-mesh) to 11 s (5×5×5 k-mesh) on 4 vCPUs (AMD EPYC), summing to 60 s.", "Our DFT code, r²SCAN DFPT permittivity and Born charges with their ground state (14 atoms, 4×4×4 k-mesh, further k-points of its own for the field's response): 14 s on 16 vCPUs (AMD EPYC).", "The learned potential PET-OMAD, relaxation, and quasi-harmonic phonons in supercells (14-atom unit cell): 47 s on 4 vCPUs (AMD EPYC).", "Our DFT code, r²SCAN single point with band energies, 7 runs (14 atoms, 3×3×3 k-mesh, bands at 10 k-points): 7 to 8 s each on 4 vCPUs (AMD EPYC), summing to 51 s.", "The learned potential PET-MAD, relaxation, and quasi-harmonic phonons in supercells (14-atom unit cell): 61 s on 4 vCPUs (AMD EPYC).", "Our DFT code, r²SCAN single point with band energies (14 atoms, 3×3×3 k-mesh, bands at 1 k-point): 6 s on 4 vCPUs (AMD EPYC)."]}}